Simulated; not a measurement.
{"material": "A free film of tetragonal (P4₂/nmc) Hf0.5Zr0.5O2 with (101) faces, 5 layers of cations thick, at its crystal's own lattice, with 1 × (3 O replaced by 2 N) on each face of the cell", "series": ["A free film of tetragonal (P4₂/nmc) Hf0.5Zr0.5O2 with (101) faces, 5 layers of cations thick, at its crystal's own lattice, with both faces ended alike. What changes is the ending.", "A free film of a compound in the phase tetragonal (P4₂/nmc) with (101) faces, 5 layers of cations thick, at its crystal's own lattice, with 1 × (3 O replaced by 2 N) on each face of the cell. What changes is the compound.", "A free film of Hf0.5Zr0.5O2 with faces that come from the fluorite cube's {111}, 5 layers of cations thick, at its crystal's own lattice, with 1 × (3 O replaced by 2 N) on each face of the cell. What changes is the phase and its face."], "method": "Plane-wave PAW DFT in VASP 6.6.1, with static nuclei and a 600 eV cutoff, on a neutral periodic film of Hf10Zr10O34N4 with 14 Å of vacuum and a dipole correction. It was cut from the crystal's r²SCAN+rVV10 structure (indexed on a cell of 3.580, 3.580 and 5.181 Å at 90.0°, 90.0° and 90.0°), with a face of 7.159 × 7.243 Å at 60.4°. Hf and Zr fill alternate planes, which cross the film. Energies are on a 1×2 k-mesh that is shifted off Γ. Levels are on a 2×2 one with Γ, which can miss a band's edge, and so are HSE06's energies, as differences from r²SCAN+rVV10's. One-shot HSE06 is HSE06's energy and levels on r²SCAN+rVV10's orbitals, without self-consistency. There is no vibrational energy, substrate or electrode. The learned potential PET-MAD, with an electrostatic term of ours, relaxed 1105 arrangements of a face on 1 cut of the crystal, with the inside held, and then 62 whole films. It also relaxed 29 starts made from the forms that like films take at another thickness or strain, in a smaller cell or in a like compound, or from its own with Hf and Zr exchanged. This film comes from such a start. With steps from PET-MAD, r²SCAN+rVV10 relaxed 11 structures, and this is the lowest that keeps the phase. The others ended -0.02, -0.08, -0.13, +0.17, -0.18, -0.18, +0.23, +0.26, +0.57 and +0.95 eV from it. One that only DFT keeps may have little or no barrier against leaving its phase. No larger cell was searched, and no other phase unless this film or a like one fell into it. Every atom was free, with no symmetry. The other functionals' values are single points on that structure and on its crystal's. By our own marks, a film keeps its phase if at most a twentieth of its middle layers' bonds break, as few are new, and as vectors they lie within 0.3 Å of the crystal's on average, and keep 40% of the differences between their lengths. A bond that moves by over 1.2 Å counts as broken.", "known_errors": ["We have no measured energy for this sort of ending.", "The crystals' ionisation energies in HSE06, one-shot or self-consistent, against 9 from photoemission on oxides and GaN: 7% off on average (our mark is 10%), and 3 are too large in size; the changes between them are 71% off (mark 50%), and 24 of 27 go the right way. This missed our marks.", "A search with twice the effort, from another seed, found a lower form, by over 0.02 J/m², in 3 of 34 films with an ending or moved ions that keep their phase. The largest gain was 0.09 J/m², or 8% of their mean surface energy.", "The records give the forms so found, but a film with no such start may have missed as much.", "In PBEsol, Quantum ESPRESSO's energies for each area differ from VASP's by 1.1% on average, in 82 of our bare films.", "On average over the 306 of our bare Hf0.5Zr0.5O2 films that had both, one-shot HSE06 differs from self-consistent HSE06 by 0.2% in the energy for each area, +0.05 eV (+0.6%) in the ionisation energy and +0.13 eV (+2.4%) in the gap."], "doubts": ["Some of these results are doubtful; see the notes after them."], "thickness_at_the_crystal's_density_nm": 1.47, "r²SCAN+rVV10_phase": "Of the 64 bonds that its middle has as cut, it has broken 3, and it has made 0 new. As vectors they lie 0.18 Å from the crystal's, and have 116% of the differences between their lengths. The coordination there is 6.2. So it keeps its phase. It is only metastable, as another film that was found lies 0.18 eV a cell (9 meV per cation) lower in r²SCAN+rVV10, at the same lattice. Of the 64 bonds that that one's middle has as cut, it has broken 6, and it has made 0 new. As vectors they lie 0.27 Å from the crystal's, and have 122% of the differences between their lengths. The coordination there is 6.2. So it narrowly fails our marks, and is counted as having left its phase, though it may only be a distorted form of that. Of the compound's crystals that we calculated, each turned and strained to fit, the nearest to its middle is tetragonal (P4₂/nmc), with the atoms a root-mean-square 0.21 Å off, and the next is polar orthorhombic (Pca2₁), at 0.31 Å. That is no close fit.", "energies": {"about": "The film's energy over that of its crystal and the gases, for the area of its two faces, so it's their mean. The cell takes up 4 NH3 and gives off 6 H2O, as free molecules at 0 K.", "surface_energy_J_per_m2": {"r²SCAN+rVV10": 3.283, "r²SCAN": 2.985, "PBEsol": 2.781, "LDA": 3.205, "one-shot HSE06": 2.719, "spread_as_percent_of_the_main_value": 17}, "the_compound's_usual_phase": "monoclinic (P2₁/c)", "the_film's_energy_over_that_phase's_crystal_and_the_gases_meV_per_cation": {"r²SCAN+rVV10": 1018.6, "r²SCAN": 954.0, "PBEsol": 889.3, "LDA": 986.4, "one-shot HSE06": 891.0}, "its_own_crystal's_part_of_that_meV_per_cation": {"r²SCAN+rVV10": 94.9, "r²SCAN": 114.1, "PBEsol": 106.6, "LDA": 84.7, "one-shot HSE06": 125.9}, "coverage": "2.22 × (3 O replaced by 2 N) per nm²", "energy_of_the_change_from_the_bare_film_eV": {"for": "each (3 O replaced by 2 N)", "r²SCAN+rVV10": 4.996, "r²SCAN": 4.809, "PBEsol": 4.403, "LDA": 4.954, "one-shot HSE06": 4.331, "methods_agree_on_the_sign": "yes"}}, "r²SCAN+rVV10_stress": {"about": "The film's stress beyond its crystal's, as the mean of its two faces. It's positive where a face would shrink, and x is along the cell's first axis.", "surface_stress_N_per_m": {"xx": 5.28, "yy": 3.65, "xy": -0.97}}, "levels_eV": {"the_top's_vacuum_over_the_bottom's": {"r²SCAN+rVV10": -0.1, "r²SCAN": -0.1, "PBEsol": -0.09, "LDA": -0.09}, "about_the_edges": "Against the vacuum beside each face. The film's own edges are its last filled and first empty levels, wherever in the film they lie. The crystal's edges are those of the bulk, placed by the mean potential at the middle layers' cations, so they leave out surface states and confinement.", "the_film's_own_edges": {"r²SCAN+rVV10": {"top": {"ionisation_energy": 6.29, "electron_affinity": 2.45}, "bottom": {"ionisation_energy": 6.39, "electron_affinity": 2.55}, "gap": 3.84}, "one-shot HSE06": {"top": {"ionisation_energy": 6.82, "electron_affinity": 1.98}, "bottom": {"ionisation_energy": 6.92, "electron_affinity": 2.09}, "gap": 4.84}}, "the_crystal's_edges": {"r²SCAN+rVV10": {"top": {"ionisation_energy": 7.25, "electron_affinity": 2.43}, "bottom": {"ionisation_energy": 7.36, "electron_affinity": 2.53}, "gap": 4.82}, "one-shot HSE06": {"top": {"ionisation_energy": 7.96, "electron_affinity": 1.93}, "bottom": {"ionisation_energy": 8.06, "electron_affinity": 2.03}, "gap": 6.03}}, "change_in_the_crystal's_ionisation_energy_from_the_bare_film_as_the_faces'_mean": {"r²SCAN+rVV10": -0.33, "one-shot HSE06": -0.33, "methods_agree_on_the_sign": "yes"}}, "r²SCAN+rVV10_structure": {"about": "Coordinations are Hoppe's effective ones, with their weighted bond lengths. An anion's charge is Bader's, with its hydrogens'. A face's anions are those down to 1.2 Å under its outer layer of cations.", "space_group_within_0.05_A": "P1", "its_cut_leaves_two_like_faces": true, "the_crystal": {"coordination": 6.7, "bond_A": 2.15, "bader_charge_e": 2.68, "anions": ["8 O on 4 cations at 2.22 Å, -1.34 e"]}, "layers_of_cations_from_the_top": {"coordination": [5.6, 6.4, 6.2, 6.4, 5.4], "bond_A": [2.122, 2.154, 2.13, 2.147, 2.115], "bader_charge_e": [2.57, 2.64, 2.67, 2.64, 2.57]}, "spacings_between_them_A": [2.913, 3.021, 3.01, 2.912], "their_changes_from_the_crystal's_percent": [-1.1, 2.6, 2.2, -1.1], "each_face's_anions_and_any_foreign_ones_inside": {"top": ["1 N on 3 cations at 2.11 Å, -1.66 e", "1 O on 2 cations at 2.02 Å, -1.32 e", "2 O on 3 cations at 2.19 Å, -1.36 e", "3 O on 4 cations at 2.17 Å, -1.34 e"], "bottom": ["1 N on 3 cations at 2.11 Å, -1.66 e", "1 O on 2 cations at 2.02 Å, -1.32 e", "2 O on 3 cations at 2.19 Å, -1.36 e", "3 O on 4 cations at 2.17 Å, -1.34 e"], "inside": ["2 N on 4 cations at 2.17 Å, -1.69 e"]}, "cell_A": [[7.159, 0.0, 0.0], [3.58, 6.297, 0.0], [0.0, 0.0, 27.5]], "fractional_positions": {"N": "0.9488 0.6017 0.7446; 0.3196 0.4006 0.6380; 0.0977 0.2516 0.3615; 0.4792 0.0461 0.2555", "O": "0.5133 0.4808 0.7393; 0.9393 0.1011 0.7384; 0.4665 0.0970 0.7372; 0.1150 0.2673 0.6902; 0.1518 0.7524 0.6894; 0.6042 0.7489 0.6851; 0.7777 0.9804 0.6475; 0.7907 0.3961 0.6362; 0.2680 0.9587 0.6355; 0.9336 0.6296 0.5935; 0.4341 0.6234 0.5836; 0.4855 0.0523 0.5780; 0.9659 0.0443 0.5733; 0.1299 0.2974 0.5354; 0.6038 0.2790 0.5295; 0.6438 0.7133 0.5241; 0.1367 0.7126 0.5159; 0.2711 0.9554 0.4798; 0.7635 0.9372 0.4757; 0.8280 0.3633 0.4708; 0.3242 0.3618 0.4626; 0.4767 0.6178 0.4255; 0.9445 0.5899 0.4223; 0.9712 0.0315 0.4155; 0.4811 0.0306 0.4031; 0.1611 0.6863 0.3652; 0.6230 0.2697 0.3631; 0.6707 0.6699 0.3511; 0.8316 0.9084 0.3141; 0.2728 0.8962 0.3106; 0.3059 0.3847 0.3089; 0.9538 0.5656 0.2618; 0.4819 0.5580 0.2611; 0.9092 0.1766 0.2576", "Zr": "0.7979 0.9124 0.7203; 0.2711 0.9616 0.7096; 0.1333 0.2783 0.6100; 0.6236 0.2559 0.6039; 0.4568 0.5843 0.4979; 0.9541 0.5764 0.4977; 0.8032 0.8877 0.3890; 0.2807 0.9059 0.3867; 0.1534 0.2140 0.2832; 0.6274 0.2133 0.2828", "Hf": "0.7968 0.4404 0.7156; 0.2711 0.4356 0.7156; 0.1245 0.7578 0.6143; 0.6106 0.7536 0.6090; 0.4518 0.0839 0.5028; 0.9534 0.0594 0.4995; 0.7965 0.3956 0.3960; 0.2899 0.3694 0.3883; 0.1537 0.6904 0.2911; 0.6290 0.7349 0.2794"}}, "notes_on_the_results": {"doubts": ["The bare film that its change counts from is only metastable, 0.03 J/m² over one that has left the phase, in r²SCAN+rVV10.", "No barrier towards the lower film was calculated, so this one may only rest on a shoulder on the way there."]}, "run_times": ["a crystal's r²SCAN+rVV10 relaxation in VASP, with steps from PET-MAD, 5 runs (12 to 24 atoms): 246 to 776 s each on 16 vCPUs (AMD EPYC, Intel Xeon).", "a search of the faces with the learned potential PET-MAD, 5 runs (58 to 60 atoms): 301 to 893 s each on 16 vCPUs (AMD EPYC, Intel Xeon).", "a film's r²SCAN+rVV10 relaxation in VASP, with steps from PET-MAD, 17 runs (58 to 60 atoms): 495 to 1,995 s each on 16 vCPUs (AMD EPYC, Intel Xeon).", "relaxations with the learned potential PET-MAD, 5 runs (58 to 60 atoms): 53 to 148 s each on 8 vCPUs (AMD EPYC, Intel Xeon).", "a film's single points in VASP, in r²SCAN+rVV10, r²SCAN, PBEsol and the LDA, with Bader's charges by critic2, 2 runs (58 to 60 atoms): 975 to 989 s each on 16 vCPUs (AMD EPYC, Intel Xeon).", "a film's one-shot HSE06 single point in VASP, after one in r²SCAN+rVV10, 2 runs (58 to 60 atoms): 1,091 to 1,426 s each on 16 vCPUs (AMD EPYC, Intel Xeon).", "a crystal's single points in VASP, in r²SCAN+rVV10, r²SCAN, PBEsol and the LDA, with Bader's charges by critic2 (12 atoms): 261 s on 8 vCPUs (AMD EPYC).", "a crystal's one-shot HSE06 single point in VASP, after one in r²SCAN+rVV10, 3 runs (12 atoms): 203 to 313 s each on 8 vCPUs (AMD EPYC).", "a crystal's single points in VASP, in r²SCAN+rVV10, r²SCAN, PBEsol and the LDA, with Bader's charges by critic2, 2 runs (12 atoms): 192 to 322 s each on 16 vCPUs (AMD EPYC).", "a molecule's r²SCAN+rVV10 relaxation in VASP, and its single points in the other functionals, 2 runs (3 to 4 atoms): 344 to 457 s each on 16 vCPUs (AMD EPYC, Intel Xeon)."]}